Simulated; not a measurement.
{"formula": "K2PbPuS4", "space_group": "P2/m", "property": "band gap", "method": {"name": "HSE06, without phonons or spin–orbit coupling", "program": "dft", "known_error": "We have no test on such magnets, and in our tests on four magnetic dioxides of actinides HSE06 missed the measured gap by 0.3 eV on average."}, "notes": ["Whether the gap is direct is judged in the zone of the magnetic cell, which is twice as large as the crystal's primitive cell and folds its bands.", "Spin–orbit coupling, which is left out, splits a partly filled f shell, and may change this gap markedly.", "The remaining notes are on the crystal's structure and ground state.", "A partly filled 5f shell has several states in r²SCAN, and a calculation can end in one that is up to 0.1 eV per atom above the lowest, with another gap and another ranking of the magnetic orders.", "r²SCAN puts the filled 5f levels of plutonium too high and the empty ones too low, so the real gap may be much wider than r²SCAN's.", "r²SCAN+rVV10 can choose the wrong magnetic order, or give one to a crystal that really has none."], "caution": "The crystal's structure or ground state is in some doubt; see the notes after the results.", "structure": {"cell": {"a": 7.267, "b": 4.152, "c": 7.562, "beta": 108.1}, "sites": [["K", "1a", 0, 0, 0], ["K", "1e", 0.5, 0.5, 0], ["Pb", "1f", 0, 0.5, 0.5], ["Pu", "1g", 0.5, 0, 0.5], ["S", "2m", 0.2648, 0, 0.7099], ["S", "2n", 0.2849, 0.5, 0.2964]], "relaxed_in": "r²SCAN+rVV10", "starting_structure": "a calculated one from the Alexandria database"}, "values": {"band_gap_eV": 0.98, "gap_type": "indirect", "least_direct_gap_eV": 1.22, "band_gap_with_spin_orbit_eV": null}, "ground_state": {"method": "r²SCAN+rVV10", "program": "dft", "energy_above_hull_meV_per_atom": 0, "band_gap_eV": 0.4, "band_gap_with_spin_orbit_eV": 0.38, "magnetic_order": "antiferromagnetic"}, "notes_on_the_results": {"notes": ["HSE06 with spin–orbit coupling isn't set up here for magnets. The change that the coupling makes in r²SCAN+rVV10 would leave a gap of 0.96 eV, but what it does to this partly filled shell there needn't hold in HSE06.", "The remaining notes are on the crystal's structure and ground state.", "The ground state's moments on plutonium are the spins alone, without the orbital moments that spin–orbit coupling brings. The real moments on plutonium, and their order, may be quite different, or they may vanish.", "A run with spin–orbit coupling can settle in several states, so it was started both afresh and from the saved density of a run without the coupling. The start from the density gives the values with the coupling, since it ended 21 meV per Pu atom below the fresh start, which had a gap of 0.50 eV. These starts can't rule out a still lower state. Each run that read the density was on the DFT code, and its time includes a repeat of the run that saved it."]}, "run_times": {"this_property": ["HSE06 single point with band energies, 2 runs (16 atoms, 18 k-points, bands at 6 k-points, spin-polarised): 8.2 min each on 16 vCPUs.", "PBEsol+U single point, 2 runs (16 atoms, 6 k-points, spin-polarised): 15 to 16 s each on 4 vCPUs (Intel Xeon).", "PBEsol+U search for the lowest filling of the orbitals (16 atoms, 6 k-points, spin-polarised, light settings): 5.5 min on 4 vCPUs (Intel Xeon).", "Together these used 4.8 vCPU-hours."]}}